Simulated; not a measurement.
{"material": "amorphous Zn₆₂In₃₈ oxide", "family": "amorphous oxide semiconductors", "design": {"base": "Zn", "second": "In", "second_percent": 38, "third": null, "third_percent": 0, "fourth": null, "fourth_percent": 0}, "nominal_atomic_percent": {"In": 17.35, "O": 54.34, "Zn": 28.31}, "method": "One cell of this glass, which learned potentials quenched from the melt and DFT then relaxed. One cell's values scatter about the glass's. Springs kept the hot anions from pairing. So fast a quench leaves more disorder than a real glass has, and the composition may really crystallise or unmix. VASP then calculated the cells in r²SCAN+rVV10 at one k-point, without spin. A cell counts as relaxed if no force is over 0.15 eV/Å. A learned potential proposes how the ions follow a strain or a field, and directions in which it slides are pinned. That can leave one cell's modulus a fifth too high. The moduli are Voigt's averages, an upper bound. Neighbours are counted within 1.32 times the cation's usual distance to its three nearest anions, and their means are over the cations. The mean bond length averages each kind of bond's median. The formation energy is from the elements' crystals and molecules, whose runs had their own cutoff and k-meshes, with no correction. The electrons' responses are plain r²SCAN's. ε∞ is from our DFT code, by perturbation theory on a 3×3×3 mesh, with the cells as VASP had relaxed them. The ions' part of κ is VASP's, with Born charges from a finite field at one k-point. The spectrum is VASP's, of independent electrons on a 3×3×3 mesh, with the empty bands raised by HSE06's shift. Tauc's line is fitted where α is 30,000 to 200,000 per cm, and no gap is given where it ends well below the cells' lowest transitions. The index is at 633 nm, from our DFT code's ε∞, with that spectrum's dispersion.", "check_against_measurements": {"summary": "Against measurements on dense films and bulk glasses of oxides and oxynitrides, this method's mean error, and its root-mean-square error in a change, were: density 1% low and 5% (45 cases); Young's modulus 18% low and 21% (29 cases); index 1% high and 3% (34 cases); dielectric constant κ 3% low and 37% (76 cases); Tauc gap 13% low and 23% (31 cases, and 1 with no value). Over amorphous materials of all sorts, they were 1% high and 2% for 50 bond lengths, and 1% high and 13% for 53 coordination numbers. No formation energy or thermal conductivity was compared. Those cases had ε∞ from VASP's finite field at one k-point, so the index and κ with our DFT code's ε∞ haven't been compared with measurements.", "properties": {"density": {"bar": "met", "least_change_taken_as_resolved": "12%"}, "Young's modulus": {"bar": "missed, with an error in a change of 21% (23% among films), against a bar of 11% and 64% for predicting no change", "least_change_taken_as_resolved": "26%"}, "refractive index": {"bar": "missed, with an error in a change of 4.1% among films, against a bar of 3.5% and 19% for predicting no change", "least_change_taken_as_resolved": "7%"}, "dielectric constant κ": {"bar": "missed, with an error in a change of 37% (45% among films), against a bar of 15% and 90% for predicting no change", "least_change_taken_as_resolved": "57%"}, "mean bond length": {"bar": "missed, with an error in a change of 2.7% among films, against a bar of 2% and 22% for predicting no change", "least_change_taken_as_resolved": "4%"}, "mean coordination number": {"bar": "missed, with an error in a change of 13% (15% among films), against a bar of 10% and 69% for predicting no change", "least_change_taken_as_resolved": "17%"}}}, "atoms_in_the_cell": {"In": 18, "O": 56, "Zn": 29}, "density_g_per_cm3": 6.158, "youngs_modulus_gpa": 106.691, "mean_coordination": 4.638, "mean_bond_length_angstrom": 2.06, "formation_energy_ev_per_atom": -1.647, "static_dielectric_constant": 12.482, "refractive_index": 2.211, "bulk_modulus_gpa": 105.704, "shear_modulus_gpa": 40.056, "electronic_dielectric_constant": 4.476, "hse06_gap_between_levels_at_gamma_ev": 2.098, "failures": [], "structure_from_the_learned_potential": {"cubic_cell_side_angstrom": 10.991, "positions_angstrom": {"In": [[4.219, 1.81, 10.849], [9.107, 3.535, 4.46], [10.564, 0.75, 6.84], [10.054, 6.562, 5.071], [4.973, 8.055, 7.514], [9.509, 3.334, 9.311], [4.259, 4.399, 8.435], [8.258, 0.526, 4.039], [5.015, 10.426, 1.889], [2.323, 6.619, 2.336], [10.797, 8.613, 7.83], [2.483, 1.454, 5.631], [5.226, 10.91, 5.126], [7.78, 9.149, 6.253], [9.567, 5.952, 1.858], [2.035, 9.074, 4.859], [7.358, 5.506, 7.203], [6.507, 5.519, 3.393]], "O": [[3.899, 9.927, 3.785], [8.909, 9.366, 4.401], [3.284, 3.112, 1.144], [5.969, 4.353, 1.827], [0.002, 2.122, 10.419], [1.191, 7.412, 8.874], [6.708, 9.049, 8.279], [6.037, 9.155, 0.57], [10.153, 3.818, 2.46], [2.531, 4.751, 3.333], [0.522, 7.744, 6.014], [1.085, 10.844, 5.514], [5.771, 8.77, 5.683], [5.578, 2.935, 7.226], [8.551, 5.63, 3.747], [9.099, 1.822, 7.983], [8.537, 7.09, 6.461], [1.577, 2.123, 3.796], [5.349, 3.796, 10.176], [3.28, 2.422, 9.007], [6.205, 7.512, 2.991], [3.368, 10.991, 0.778], [7.859, 3.848, 6.124], [1.024, 9.792, 3.077], [9.647, 0.701, 2.319], [3.922, 8.853, 9.23], [1.911, 7.931, 0.806], [2.688, 5.079, 6.771], [10.61, 6.08, 0.049], [10.844, 4.597, 5.234], [0.309, 4.26, 8.65], [9.343, 10.016, 7.325], [5.313, 5.061, 4.974], [7.701, 6.161, 0.623], [4.229, 6.592, 1.071], [8.297, 2.886, 0.068], [8.735, 0.007, 10.401], [5.923, 1.229, 1.105], [3.031, 8.481, 6.705], [9.53, 8.192, 9.488], [8.194, 4.98, 9.059], [5.654, 0.72, 9.515], [5.475, 6.076, 7.831], [9.097, 8.387, 1.772], [0.819, 10.511, 8.363], [3.069, 7.278, 4.19], [3.801, 0.197, 6.794], [6.554, 10.481, 3.331], [1.162, 2.23, 7.053], [3.019, 5.495, 9.841], [9.857, 1.553, 4.96], [7.294, 2.514, 3.879], [4.315, 1.955, 4.519], [0.108, 6.815, 3.153], [0.209, 9.938, 0.262], [7.098, 0.408, 5.958]], "Zn": [[4.716, 1.4, 7.983], [8.847, 6.524, 10.023], [5.544, 9.799, 9.831], [6.077, 7.279, 0.965], [10.442, 8.736, 3.132], [6.427, 2.587, 2.226], [10.811, 0.258, 9.927], [0.798, 3.932, 3.524], [8.293, 9.661, 9.148], [1.411, 2.595, 9.116], [0.186, 8.037, 10.761], [2.656, 9.932, 8.053], [7.0, 4.428, 10.921], [7.613, 8.807, 2.954], [1.863, 9.944, 1.27], [5.756, 3.186, 5.27], [3.28, 2.768, 2.965], [3.281, 7.417, 10.429], [9.886, 2.326, 1.192], [0.293, 0.624, 3.652], [3.413, 5.417, 4.977], [4.79, 8.14, 4.105], [4.177, 4.72, 0.558], [7.465, 2.075, 7.03], [0.898, 4.153, 6.786], [7.26, 1.244, 10.584], [2.039, 6.859, 7.193], [1.087, 5.599, 9.79], [9.391, 10.177, 1.046]]}}, "structure_relaxed_by_dft": {"cubic_cell_side_angstrom": 10.943, "positions_angstrom": {"In": [[4.193, 1.8, 10.782], [9.084, 3.524, 4.433], [10.524, 0.748, 6.817], [10.005, 6.545, 5.047], [4.941, 8.034, 7.482], [9.46, 3.351, 9.289], [4.225, 4.374, 8.402], [8.23, 0.524, 4.032], [4.991, 10.373, 1.878], [2.31, 6.589, 2.335], [10.759, 8.576, 7.807], [2.478, 1.452, 5.604], [5.205, 10.864, 5.091], [7.747, 9.093, 6.222], [9.516, 5.921, 1.848], [2.026, 9.03, 4.847], [7.265, 5.465, 7.13], [6.471, 5.5, 3.371]], "O": [[3.873, 9.888, 3.75], [8.888, 9.314, 4.375], [3.202, 3.076, 1.11], [5.875, 4.324, 1.841], [0.008, 2.141, 10.396], [1.199, 7.384, 8.846], [6.686, 8.987, 8.24], [6.035, 9.114, 0.573], [10.118, 3.807, 2.453], [2.568, 4.722, 3.315], [0.522, 7.705, 5.995], [1.083, 10.794, 5.498], [5.743, 8.737, 5.652], [5.567, 2.953, 7.198], [8.509, 5.613, 3.733], [9.078, 1.804, 7.99], [8.477, 7.044, 6.423], [1.581, 2.107, 3.774], [5.307, 3.755, 10.14], [3.262, 2.402, 8.943], [6.174, 7.484, 2.972], [3.364, 10.923, 0.728], [7.868, 3.809, 6.11], [1.041, 9.744, 3.061], [9.599, 0.691, 2.322], [3.905, 8.834, 9.201], [1.874, 7.88, 0.802], [2.697, 5.03, 6.753], [10.532, 6.018, 0.035], [10.809, 4.59, 5.198], [0.294, 4.259, 8.604], [9.301, 9.973, 7.285], [5.352, 5.074, 5.019], [7.655, 6.121, 0.628], [4.194, 6.573, 1.082], [8.254, 2.893, 0.093], [8.689, 0.024, 10.363], [5.881, 1.214, 1.085], [3.012, 8.442, 6.686], [9.48, 8.161, 9.447], [8.115, 4.954, 8.996], [5.646, 0.724, 9.444], [5.426, 6.062, 7.841], [9.062, 8.315, 1.742], [0.811, 10.48, 8.339], [3.044, 7.238, 4.188], [3.79, 0.181, 6.75], [6.538, 10.442, 3.312], [1.161, 2.221, 7.023], [3.002, 5.462, 9.808], [9.822, 1.551, 4.949], [7.275, 2.511, 3.855], [4.314, 1.956, 4.497], [0.118, 6.774, 3.135], [0.192, 9.907, 0.274], [7.068, 0.41, 5.941]], "Zn": [[4.704, 1.397, 7.916], [8.775, 6.495, 9.946], [5.535, 9.766, 9.793], [6.04, 7.238, 0.943], [10.414, 8.697, 3.084], [6.422, 2.569, 2.193], [10.746, 0.28, 9.894], [0.827, 3.92, 3.496], [8.259, 9.648, 9.094], [1.401, 2.591, 9.071], [0.141, 8.002, 10.742], [2.642, 9.906, 8.037], [6.947, 4.418, 10.855], [7.586, 8.759, 2.931], [1.857, 9.899, 1.245], [5.776, 3.166, 5.238], [3.289, 2.741, 2.934], [3.248, 7.394, 10.37], [9.872, 2.316, 1.195], [0.296, 0.612, 3.632], [3.433, 5.383, 4.969], [4.763, 8.091, 4.086], [4.131, 4.693, 0.577], [7.448, 2.054, 7.027], [0.883, 4.136, 6.748], [7.227, 1.27, 10.518], [2.036, 6.807, 7.168], [1.079, 5.576, 9.773], [9.322, 10.128, 1.045]]}}, "run_times": ["melt and quench on the learned potential PET-MAD-S 1.6, 6 runs (96 to 103 atoms): 2,367 to 6,053 s each on 16 vCPUs (AMD EPYC, Intel Xeon).", "r²SCAN response to a field in our DFT code, 4 runs (103 atoms): 31 to 37 s each on one H100."]}